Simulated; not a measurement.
{"formula": "BaGe2O5", "space_group": "Cmce", "property": "point defect", "of": {"defect": "O vacancy", "site": ["O", "8e", 0.25, 0.2536, 0.25]}, "method": {"name": "r²SCAN supercell at one k-point, searched from several starting structures in PBEsol, corrected for its size, and set against HSE06's band edges", "program": "VASP 6.6.1, with our DFT code for the band edges and the permittivity, and pydefect 0.10.1 for the correction", "known_error": "Seven anion vacancies' levels were 0.6 eV from measured ones on average; formation energies were 0.5 eV off for Schottky and Frenkel pairs, nearly all in halides, and a like calculation of neutral oxygen vacancies was 0.8 eV off."}, "notes": ["The remaining notes are on the crystal's structure and ground state.", "The measured crystal that matches it was made under high pressure, and may be only metastable at normal pressure.", "The gap in r²SCAN is typically 20 to 30% too narrow, by our tests."], "caution": "Some of these results are doubtful; see the notes after them.", "values": {"host_band_gap_eV": 3.91, "stable_charges": null, "transition_levels": [{"charges": "+2/+1", "above_valence_band_eV": null, "below_conduction_band_eV": null}, {"charges": "+1/0", "above_valence_band_eV": null, "below_conduction_band_eV": null}], "formation_energy_with_fermi_level_at_valence_band_top_eV": {"+2": -4.23, "+1": null, "0": 1.84}, "formation_energy_with_fermi_level_in_mid_gap_eV": null, "growth_for_these_energies": {"favours_the_defect": "most", "chemical_potentials_from_elements_at_0_K_eV": {"O": -2.81}, "in_equilibrium_with": ["the phases into which the crystal would decompose, in its place", "elemental Ge", "solid BaGeO₃ from OQMD"]}, "opposite_growth": {"chemical_potentials_from_elements_at_0_K_eV": {"O": -1.1}, "in_equilibrium_with": ["the phases into which the crystal would decompose, in its place", "O₂ gas at 1000 K and 1 bar"], "adds_to_formation_energy_eV": 1.71}, "unpaired_electrons": {"+2": 0, "+1": 1, "0": 0}}, "structure": {"cell": {"a": 5.546, "b": 9.874, "c": 14.359}, "sites": [["Ba", "8f", 0, 0.1629, 0.0806], ["Ge", "8f", 0, -0.0041, 0.359], ["Ge", "8f", 0, 0.1721, 0.8176], ["O", "8e", 0.25, 0.2536, 0.25], ["O", "8f", 0, -0.0055, 0.2386], ["O", "8f", 0, 0.1676, 0.3989], ["O", "16g", 0.2437, 0.0903, 0.9063]], "relaxed_in": "r²SCAN", "starting_structure": "a measured one from the Crystallography Open Database"}, "ground_state": {"method": "r²SCAN", "program": "our DFT code", "energy_above_hull_meV_per_atom": 29, "magnetic_order": "none"}, "notes_on_the_results": {"notes": ["Charges from +2 to 0 were calculated, in a supercell of 96 atoms whose images lie 9.7 Å apart. There, at one mean-value k-point, away from Γ, VASP relaxed nine defect structures with PBEsol, and then, with r²SCAN, the best at each charge that the defect held. A relaxation stops, often at its first step in the second functional, once it is predicted to gain under 4 meV more in the first or 8 meV in the second, and that gain is counted. One that runs out of steps may have up to 50 meV left. The size correction (after Kumagai and Oba) uses a static permittivity of 11.1 to 14.9 by axis. Of three sites it is on the one that is lowest at a charge of +2, by 1.32 and 1.74 eV in PBEsol. Its other charges were started only there, and on another site its levels may differ. Of the four sites that O has, only three were calculated.", "Aligned by the mean electrostatic potential, HSE06's valence-band top lies 0.86 eV below r²SCAN's, and its conduction-band bottom 0.31 eV above r²SCAN's, whose gap is 2.74 eV with the supercell's settings. Unless it is said below, a deep level stays put while those edges move, so its depth changes by that edge's shift.", "The charges' crossing (+2/0) lies 3.03 eV above the valence-band top.", "At a charge of +2, its 2 nearest Ge (at first 1.84 Å away) move about 0.35 Å outwards. At a charge of 0, its 2 nearest Ge (at first 1.84 Å away) move about 0.15 Å inwards. At a charge of +1 the defect has the localised electron. 34% of its orbital is on one Ge, with 46% in all on four O nearby. The Ge's 5 bonds to O, of 1.81 to 1.94 Å, lengthen by between 0.06 and 0.14 Å. The Ge moves 0.27 Å relative to those neighbours.", "These energies put the crystal 29 meV per atom above its competing phases of other formulas, which is within the functional's error, so it is taken as level with them, which narrows the chemical potentials' range or fixes them.", "The following capture's numbers are only for information, and aren't settled, since the energy of one of its two charges isn't. At a charge of +1 the defect can capture a hole from the valence-band top, which frees 2.71 eV. The atoms then move, by 3.9 amu^½ Å in mass-weighted distance, and give 1.50 eV to phonons, so the emission peaks at 1.21 eV. Of that relaxation, 0.29 eV is the correction for the cell's size, mostly for the ions' polarisation beyond it. The motion and its forces are only those within the cell. By the forces that set off that motion, the phonons' mean energy is 53 meV, and so the Huang–Rhys factor is 29. That makes the band 0.66 eV wide at half its height in the cold, and 0.76 eV at 300 K. The two states' parabolas cross 0.24 eV up, which is the classical barrier to capture without light. Any error in HSE06's gap passes into these energies.", "No run was made at a negative charge, since the search stops where PBEsol shows no level of the defect's own for more electrons, so such a state isn't ruled out.", "At a charge of +1 the electron is loosely trapped. In our tests such ones came out up to 1.1 eV deeper than in HSE06, so that charge's energy and levels aren't settled. That charge may be the lowest in mid-gap, so the energy there isn't settled. A separate search, for the crystal's neutral vacancies, which our DFT code relaxed from a learned potential's guesses, found this defect lower, with a formation energy at the valence-band top of 0.34 eV at a charge of 0, though perhaps on another site. So a stable charge or a level may be missing or wrong here.", "These numbers aren't settled, and are only for information. The charges that came out stable are +2, +1 and 0. With the Fermi level at the valence-band top, the formation energy came out at −1.52 eV at a charge of +1. A localised carrier's energy is from an orbital of the distorted cell without it, and moves with its band edge from r²SCAN to HSE06. Counted from the valence-band top, the runs put the level (+2/+1) at 2.71 eV and the level (+1/0) at 3.35 eV. In mid-gap the formation energy came out at −0.32 eV.", "O₂ is taken as no richer than at 1000 K and 1 bar, and all else is at 0 K. With the Fermi level less than 2.11 eV above the valence-band top its energy is below zero, so it would form until it had pushed the Fermi level back.", "HSE06 often makes so wide a gap too narrow, by a few tenths of an eV or, in the widest, by over 2 eV, so levels may lie further from one edge or both than is given, and one just inside the true gap may be missed. The edges' error also passes into the formation energies of charged states, and of those with a shallow or localised carrier."]}, "run_times": {"this_property": ["Our DFT code, r²SCAN single point (32 atoms, 32 k-points): 18 s on 4 vCPUs (AMD EPYC).", "Our DFT code, HSE06 single point (32 atoms, 32 k-points): 2.7 min on 16 vCPUs (AMD EPYC).", "Our DFT code, r²SCAN single point with band energies (32 atoms, 54 k-points, bands at 4 k-points): 33 s on 4 vCPUs (AMD EPYC).", "Our DFT code, r²SCAN DFPT Γ-point phonons, permittivity and Born charges with their ground state (32 atoms, 50 k-points, further k-points of its own for the field's response): 3.4 min on 16 vCPUs (AMD EPYC).", "pydefect, finite-size charge corrections, 14 runs: 2 to 5 s each on 4 vCPUs (AMD EPYC), summing to 39 s.", "Its runs, timed or not, include those on the perfect crystal, and any on an element, but not those behind its hull of competing phases."]}}